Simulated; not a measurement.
{"formula": "BaTiO3", "space_group": "Pm-3m", "property": "the elastic constants, and the bulk, shear and Young's moduli, in a hybrid", "method": {"name": "small strains in a hybrid, starting from the crystal as relaxed in PBE0", "program": "dft", "run_in": "PBE0", "as_run": ["The DFT code strained the relaxed crystal in PBE0. Its stresses are corrected for a coarse k-mesh by runs of r²SCAN."], "in_general": "The crystal is strained slightly along each independent direction, in the hybrid that relaxed it and its own magnetic order. Each cell's atoms are relaxed on a coarse k-mesh, and r²SCAN's change of stress on a fine one corrects for that, except in a magnetic or correlated insulator, or where a strain nearly closes r²SCAN's gap. The moduli are Hill's means at 0 K. The DFT code relaxes the crystal and each strained cell's atoms, and gives the stresses. Our own scripts combine them and fit the constants."}, "notes": ["The DFT code strained the relaxed crystal in PBE0. Its stresses are corrected for a coarse k-mesh by runs of r²SCAN."], "structure": {"cell": {"a": 3.977}, "sites": [["Ba", "1a", 0, 0, 0], ["Ti", "1b", 0.5, 0.5, 0.5], ["O", "3c", 0, 0.5, 0.5]], "relaxed_in": "PBE0", "starting_structure": "a calculated one from the Materials Project"}, "values": {"bulk_modulus_in_GPa": 187, "shear_modulus_in_GPa": 122, "Young's_modulus_in_GPa": 301}, "notes_on_the_results": {"notes": ["Elastic constants in GPa (atoms relaxed under strains of about 1%): C₁₁ = 322, C₁₂ = 120, C₄₄ = 139.", "A polycrystal, by Hill's mean: bulk modulus 187 GPa, shear modulus 122 GPa, Young's modulus 301 GPa, Poisson's ratio 0.23.", "Held at the hybrid's lattice and not its own, and with its atoms relaxed, r²SCAN gives a bulk modulus of 192 GPa and a shear modulus of 124 GPa."]}, "run_times": {"this_calculation": ["r²SCAN relaxation in a fixed cell for the elastic constants, 3 runs (5 atoms, 250 k-points, 1 step): 2 to 5 s each on 4 vCPUs (Intel Xeon), summing to 11 s.", "PBE0 relaxation in a fixed cell for the elastic constants, 2 runs (5 atoms, 5×5×5 k-mesh, 1 step): 9 s each on 16 vCPUs (AMD EPYC).", "r²SCAN single point for the elastic constants, 4 runs (5 atoms): from 2 s (5×5×5 k-mesh) to 3 s (250 k-points) on 4 vCPUs (Intel Xeon), summing to 9 s.", "Together these used 6.1 vCPU-minutes."]}}